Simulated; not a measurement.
{"formula": "CaTiO3", "space_group": "Pm-3m", "property": "relaxed structure and ground state", "method": {"name": "BEEF-vdW", "program": "VASP 6.6.1", "in_general": "The crystal is relaxed with density functional theory in VASP, a plane-wave PAW code, using BEEF-vdW, a nonlocal van der Waals functional that was trained on molecules, solids and surfaces, with spin. DFT starts from a learned potential's guess (PET-MAD or PET-OMat) where that lies near the starting structure, and from the starting structure too where the guess goes far. A few collinear magnetic orders are tried wherever a moment survives, and the relaxation keeps the starting symmetry unless such an order lowers it. All this is at 0 K, for perfectly ordered crystals, without zero-point energy, spin–orbit coupling or a Hubbard U. VASP gives the energies, forces and stresses, and our own optimiser moves the atoms and the cell, with the stress corrected for the finite cutoff."}, "structure": {"cell": {"a": 3.895}, "sites": [["Ca", "1a", 0, 0, 0], ["Ti", "1b", 0.5, 0.5, 0.5], ["O", "3c", 0, 0.5, 0.5]], "relaxed_in": "BEEF-vdW", "starting_structure": "a calculated one from the Materials Project", "before_relaxation": {"space_group": "Pm-3m", "cell": {"a": 3.889}, "sites": [["Ca", "1a", 0, 0, 0], ["Ti", "1b", 0.5, 0.5, 0.5], ["O", "3c", 0, 0.5, 0.5]]}}, "values": {"volume_Å3_per_atom": 11.82, "density_g_per_cm3": 3.82, "formation_energy_eV_per_atom": -3.119, "band_gap_eV": 1.91, "least_direct_gap_eV": 2.37, "magnetic_order": "none"}, "notes_on_the_results": {"notes": ["Relaxed CaTiO₃: space group Pm-3m, 5 atoms in the primitive cell, 11.82 Å³ per atom, 3.82 g/cm³", "Neighbours: Ca has 12 O at 2.75 Å [CaO₁₂ cuboctahedron]. Ti has 6 O at 1.95 Å [TiO₆ octahedron]. O has 2 Ti at 1.95 Å (180° apart) and 4 Ca at 2.75 Å. The shortest Ca–Ti distance is 3.37 Å, Ca–Ca 3.89 Å and Ti–Ti 3.89 Å.", "Formation energy: −3.119 eV per atom, from fcc Ca (space group Fm-3m), hcp Ti (space group P6_3/mmc) and O₂ molecules.", "Magnetism: no moments survive from a start with parallel spins.", "Band gap (BEEF-vdW): 1.91 eV, indirect, from R to Γ. The least direct gap is 2.37 eV, at Γ."], "on_the_method": {"caveats": ["At room temperature the crystal is orthorhombic, so a measurement may be of that form and not of this one."]}}, "run_times": {"this_calculation": ["VASP, BEEF-vdW single point, 2 runs (5 atoms): 22 s (5×5×5 k-mesh, spin-polarised, light settings) and 25 s (500 k-points) on 16 vCPUs (AMD EPYC).", "The learned potential PET-OMat, finite-difference Hessian to precondition DFT's relaxation (5 atoms): 8 s on 4 vCPUs (AMD EPYC).", "VASP, BEEF-vdW relaxation (5 atoms, 5×5×5 k-mesh, 3 steps): 35 s on 16 vCPUs (Intel Xeon).", "VASP, BEEF-vdW single point with band energies (5 atoms, 128 k-points, bands at 49 k-points): 28 s on 16 vCPUs (AMD EPYC).", "Together these used 30 vCPU-minutes."]}}